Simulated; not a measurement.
{"formula": "MgHfN2", "space_group": "I4_1/amd", "property": "point defect", "of": {"defect": "Cr on Hf's site"}, "method": {"name": "r²SCAN supercell at one k-point, searched from several starting structures in PBEsol, corrected for its size, and set against HSE06's band edges", "program": "VASP 6.6.1, with our DFT code for the band edges and the permittivity, and pydefect 0.10.1 for the correction", "known_error": "Twenty-nine levels of Ti to Cu, nearly all in tetrahedral semiconductors, were 0.2 eV from measured ones on average, but both in gaps of over 3.5 eV were 0.8 too high; formation energies were 0.5 eV off for Schottky and Frenkel pairs, nearly all in halides, and a like calculation of neutral oxygen vacancies was 0.8 eV off."}, "notes": ["Charges from +2 to −2 were calculated, in a supercell of 80 atoms whose images lie 9.9 Å apart. There, at one mean-value k-point, away from Γ, VASP relaxed 25 defect structures with PBEsol, and then, with r²SCAN, the best at each charge that the defect held. A relaxation stops, often at its first step in the second functional, once it is predicted to gain under 4 meV more in the first or 8 meV in the second, and that gain is counted. One that runs out of steps may have up to 50 meV left. The size correction (after Kumagai and Oba) uses a static permittivity of 38 to 46 by axis.", "The band edges are HSE06's, by our DFT code, 1.8 eV apart. Aligned by the mean electrostatic potential, HSE06's valence-band top lies 0.50 eV below r²SCAN's, and its conduction-band bottom 0.04 eV above r²SCAN's, whose gap is 1.25 eV with the supercell's settings. These values leave out spin–orbit coupling, which narrows the ground state's gap by 0.06 eV. Unless it is said below, a deep level stays put while those edges move, so its depth changes by that edge's shift.", "Where Cr has a partly filled d or f shell, its levels are less sure, since r²SCAN misplaces such a shell.", "Only the nearest neighbours are listed, so longer bonds may be left out.", "The remaining notes are on the crystal's structure and ground state.", "The gap in r²SCAN is typically 20 to 30% too narrow, by our tests."], "caution": "Some of these results are doubtful; see the notes after them.", "structure": {"origin_choice": 2, "cell": {"a": 4.418, "c": 9.142}, "sites": [["Mg", "4a", 0, 0.75, 0.125], ["Hf", "4b", 0, 0.25, 0.375], ["N", "8e", 0, 0.25, 0.1353]], "relaxed_in": "r²SCAN", "starting_structure": "a calculated one from the Open Quantum Materials Database"}, "values": {"stable_charges": null, "transition_levels": null}, "ground_state": {"method": "r²SCAN", "program": "our DFT code", "energy_above_hull_meV_per_atom": 0, "magnetic_order": "none"}, "notes_on_the_results": {"notes": ["The defect's levels aren't settled, since at a charge of −2 a run didn't finish or didn't settle.", "The study goes on without counting those runs of the defect, so none of the numbers below is settled. That leaves no calculated state at a charge of −2, though one there may be stable. It may lie far lower, so any formation energy below may be far too high, and any charge beyond those that were calculated is a guess. As the Fermi level rises through the gap, the defect's charge goes from +2 to 0, then −1. (+2/0) lies 0.42 eV above the valence-band top and 1.36 eV below the conduction-band bottom. It takes more than one electron at once, but there the charge +1 lies 0.08 eV higher, so near that a negative U isn't shown. (0/−1) lies 0.57 eV above the valence-band top and 1.21 eV below the conduction-band bottom.", "At a charge of +2, it has 4 N at 1.76 to 1.97 Å, where Hf had 6 N at 2.20 Å (of which 2 N are now 2.57 Å away), and lies 0.4 Å off the site. At a charge of 0, with two unpaired electrons and 88% of the atoms' spin on one Cr, it has 6 N at 2.04 to 2.21 Å, where Hf had 6 N at 2.20 Å. At a charge of −1, with three unpaired electrons and 95% of the atoms' spin on one Cr, it has 6 N at 2.15 to 2.21 Å, where Hf had 6 N at 2.20 Å.", "Formation energy, not settled: 0.99 eV with the Fermi level in mid-gap (0.46 eV at the valence-band top and 0.10 eV at the conduction-band bottom), under the conditions of growth that favour the defect most, with chemical potentials, counted from the elements at 0 K, of −0.69 eV for Cr and −3.81 eV for Hf, in equilibrium with N₂ gas at 1000 K and 1 bar, solid Mg₃N₂ from the Materials Project and solid CrN from the Materials Project.", "At a charge of 0 the defect can capture an electron from the conduction-band bottom, which frees 1.21 eV. Its luminescence isn't settled, since its levels aren't, so these numbers are only for information. The atoms then move, by 1.0 amu^½ Å in mass-weighted distance, and give 0.49 eV to phonons, so the emission peaks at 0.72 eV. Of that relaxation, 0.21 eV is the correction for the cell's size, mostly for the ions' polarisation beyond it. The motion and its forces are only those within the cell. By the forces that set off that motion, the phonons' mean energy is 69 meV, and so the Huang–Rhys factor is 7.1. That makes the band 0.43 eV wide at half its height in the cold, and 0.46 eV at 300 K. The two states' parabolas cross 0.27 eV up, which is the classical barrier to capture without light. Any error in HSE06's gap passes into these energies."]}, "run_times": {"this_property": ["Our DFT code, r²SCAN single point (8 atoms, 5×5×5 k-mesh): 7 s on 4 vCPUs (AMD EPYC).", "Our DFT code, HSE06 single point (8 atoms, 6×6×6 k-mesh): 21 s on 16 vCPUs (AMD EPYC).", "Our DFT code, r²SCAN single point with band energies (8 atoms, 245 k-points, bands at 4 k-points): 7 s on 4 vCPUs (AMD EPYC).", "Our DFT code, r²SCAN DFPT Γ-point phonons, permittivity and Born charges with their ground state (8 atoms, 245 k-points, further k-points of its own for the field's response): 14 s on 16 vCPUs (AMD EPYC).", "pydefect, finite-size charge corrections, 23 runs: 2 to 3 s each on 4 vCPUs, summing to 53 s.", "Its runs, timed or not, include those on the perfect crystal, and any on an element, but not those behind its hull of competing phases."]}}